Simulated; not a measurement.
{"property": "formation energy and charge levels of a defect in a 2D semiconductor or insulator", "host": "monolayer h-BN (honeycomb)", "formula": "BN", "defect": "Lu on a site of B", "symbol": "Lu_B", "series": ["Atoms on a site of B, in monolayer h-BN, with what is put in changing", "Monolayers with Lu on the site of a cation, with the host changing"], "method": "Plane-wave PAW DFT in our DFT code, on a free-standing monolayer that repeats only in its plane, with no symmetry and no vibrations. r²SCAN+rVV10 made 67 rough relaxations in a cell of 50 sites at one k-point, from different sites, remade bonds, random moves and net spins, and from the lowest neutral shapes among 120 relaxations in a learned potential. The search had no starts from the learned potential PET-MAD. In 3,051 other cases its starts gave a neutral form over 0.1 eV (4% of a typical gap) below the other first starts' in 1.0%, and such a form of another defect in 2.4%. That test covered only neutral states. r²SCAN+rVV10 relaxed the lowest few at each charge in the main cell of 162 sites at Γ, and HSE06, which has no dispersion here, relaxed the lowest few of those, and each charge's shape at the next. r²SCAN+rVV10 also tried HSE06's lowest. rev-vdW-DF2 relaxed only r²SCAN+rVV10's lowest, or failing that HSE06's. Each of these three functionals has its own lattice, which is held. Forces were brought under 0.025 eV/Å. The charges from −2 to +2 were tried. The screened hybrid is a single point on HSE06's structure. It is r²SCAN with a share of exact exchange that follows the sheet's calculated screening, from 18% at short range to 100% at long range. Spin–orbit coupling is only in the values that name it, which are single points with any moment along the normal. Each listed charge's lowest state in the main cell was tested by our DFT code's search for lower electronic states. A charged cell is corrected to a lone defect by our own form of the dielectric-slab correction (after Komsa and others, Phys. Rev. X 4, 031044), with r²SCAN+rVV10's static polarisabilities and the far atoms' potentials. The large cell has 288 sites.", "lab_check_and_known_error": "This kind missed its lab check for levels, sites and ionisation energies, and passed it for the type of doping. The levels were measured by tunnelling in Mo and W dichalcogenides on substrates, while these sheets are free, and are themselves uncertain by 0.1 to 0.35 eV. With spin–orbit shifts added, HSE06's one-electron levels missed 21 measured depths by 0.30 eV on average (14% of the gap, against a mark of 10%), mostly by being shallower, and ordered 87% of clearly different pairs rightly. Its charge transition levels missed 12 by 0.29 eV (15%), the screened hybrid's by 0.27 (14%), and both ordered only 55% rightly. HSE06 had the measured type of doping in 24 of 26 cases, and the site, shape or spin in 10 of 14, some of them measured on thicker crystals, and two hosts' ionisation energies missed by 3% on average. Before doubtful measurements were set aside those were 25 of 29, 10 of 15 and, for three hosts, 6%. No formation energy was checked against a measurement. In r²SCAN+rVV10, and mostly in Mo and W dichalcogenides, a cell about twice as large moved formation energies and levels by 0.02 eV on average (under 1% of the mean energy or gap), though a shallow carrier's can move by 0.2. In that functional VASP repeated 49 formation energies to 0.02 eV on average (0.7% of their mean size), and 99 levels to under 0.01 eV (0.3% of the gap). In 59 cases from across this kind, a search with three times the starts found an HSE06 state that was over 0.1 eV lower (4% of a typical gap) at 10 of 195 charges, by up to 0.85 eV, though at none in a Mo or W dichalcogenide.", "definitions": "A defect counts as named while its guests stay near their sites and no other atom leaves its own by most of a bond. Other defects of the same atoms, such as swaps, weren't searched in full. Charge transition levels are thermodynamic, between the lowest shapes and spins found at each charge, and include the weakly screened energy of charging a sheet in vacuum. Of the band gaps, only the screened hybrid's and G₀W₀'s have that energy too, so a level just beyond another method's edge (a negative depth) can be inside a free sheet's gap. The screened hybrid's depths can be a few tenths of an eV too large, as its gap is mostly wider than G₀W₀'s and lacks spin–orbit coupling. A substrate or a dielectric would narrow the gap, and make donors and acceptors shallower. A carrier spreads over the cell if its mean weight on the outer half of the atoms is over 60% of that on all. A charge that is only such a carrier isn't counted, and a method that doesn't hold a charge has no value for its levels. A defect that is positive at mid-gap acts as a donor, and one that is negative as an acceptor, while a neutral one may still be a deep trap. There two charges are given where a level lies within 0.1 eV, and a neutral defect's spread carrier counts as given up. The screening length is 2π times the in-plane polarisability. One-electron levels are Kohn–Sham eigenvalues above that method's valence band, aligned by the far atoms with no charge correction. They're among the ten bands on either side of the last filled one, less those that spread over the cell. Without spin or spin–orbit coupling each holds two electrons. HSE06's solid reservoirs have r²SCAN+rVV10's cells, which are scaled to its own minimum unless they hold layers, chains or molecules. In a limit that is rich in one of the host's elements, the monolayer sets the other's, and no further compound is considered. A method in which the monolayer is unstable against its elements has no such limits. Heights count from the bent sheet, and nearest atoms are in Å from the defect's middle, with z along the normal. Moments are Hirshfeld's. A small v is a vacancy.", "notes": ["The bottom of this sheet's conduction band is a weakly bound state near the vacuum level, so depths from it are less sure.", "Lu_B(+1) bends or strains the whole cell, so its energy depends on the cell's size.", "Lu_B(-1) bends or strains the whole cell, so its energy depends on the cell's size.", "At the charge +2, HSE06 didn't hold a further hole at the defect.", "At the charge -2, HSE06 didn't hold a further electron at the defect."], "host_values": {"lattice_constants_Å": {"HSE06": [2.495], "r²SCAN+rVV10": [2.499], "rev-vdW-DF2": [2.509]}, "bonds_in_HSE06_Å": {"B–N": [1.44]}, "band_gap_eV": {"HSE06": 5.67, "screened hybrid": 7.72, "r²SCAN+rVV10": 5.21, "rev-vdW-DF2": 4.36, "r²SCAN+rVV10 with spin–orbit coupling": 5.21, "G₀W₀ from r²SCAN, on HSE06's structure": 7.34}, "valence_band_from_the_vacuum_eV": {"HSE06": -6.57, "screened hybrid": -7.85, "r²SCAN+rVV10": -6.04, "rev-vdW-DF2": -5.97, "r²SCAN+rVV10 with spin–orbit coupling": -6.04}, "static_screening_length_in_r²SCAN+rVV10_Å": 8.6, "formation_energy_eV_per_formula_unit": {"HSE06": -2.67, "r²SCAN+rVV10": -2.69, "rev-vdW-DF2": -2.55}}, "formation_energy_when_neutral_eV": {"caution": "Some of these results are doubtful; see the notes after them.", "from hcp Lu and α-B": {"HSE06": 2.97, "r²SCAN+rVV10": 2.79, "rev-vdW-DF2": 2.73, "r²SCAN+rVV10 in the large cell": 2.78}, "on the two limits": "They are lower bounds, since a guest's own compounds with the host's elements may form first, which can raise them by several eV.", "B-rich, with Lu from hcp Lu": {"HSE06": 2.97, "r²SCAN+rVV10": 2.79, "rev-vdW-DF2": 2.73}, "N-rich, with Lu from hcp Lu": {"HSE06": 0.3, "r²SCAN+rVV10": 0.1, "rev-vdW-DF2": 0.18}, "notes_on_the_results": {"caution": ["The defect bends or strains the whole cell, so its energies depend on the cell's size, and a substrate would change them."]}}, "charge_with_the_Fermi_level_at_mid_gap": {"HSE06": "0", "screened hybrid": "0", "r²SCAN+rVV10": "0", "rev-vdW-DF2": "0"}, "charges_stable_within_the_gap": {"HSE06": [0, -1], "screened hybrid": [1, 0, -1]}, "charge_transition_levels": [{"transition": "(+1/0)", "caution": "Some of these results are doubtful; see the notes after them.", "from_the_vacuum_eV": {"HSE06": -7.02, "screened hybrid": -7.49}, "above_the_valence_band_eV": {"HSE06": -0.45, "screened hybrid": 0.35}, "below_the_conduction_band_eV": {"HSE06": 6.12, "screened hybrid": 7.37}, "notes_on_the_results": {"caution": ["The defect overlaps its images, so this value depends on the cell's size."]}}, {"transition": "(0/-1)", "caution": "Some of these results are doubtful; see the notes after them.", "from_the_vacuum_eV": {"HSE06": -1.88, "screened hybrid": -1.96, "r²SCAN+rVV10": -1.87, "rev-vdW-DF2": -2.03, "r²SCAN+rVV10 with spin–orbit coupling": -1.88, "r²SCAN+rVV10 in the large cell": -1.89}, "above_the_valence_band_eV": {"HSE06": 4.69, "screened hybrid": 5.89, "r²SCAN+rVV10": 4.17, "rev-vdW-DF2": 3.94, "r²SCAN+rVV10 with spin–orbit coupling": 4.16, "r²SCAN+rVV10 in the large cell": 4.15}, "below_the_conduction_band_eV": {"HSE06": 0.98, "screened hybrid": 1.83, "r²SCAN+rVV10": 1.04, "rev-vdW-DF2": 0.42, "r²SCAN+rVV10 with spin–orbit coupling": 1.04, "r²SCAN+rVV10 in the large cell": 1.05}, "notes_on_the_results": {"caution": ["In HSE06, the screened hybrid, r²SCAN+rVV10, rev-vdW-DF2 and r²SCAN+rVV10 with spin–orbit coupling electrons reach far into the cell's vacuum, so that state may not be bound."]}}], "agreement_of_the_methods": "HSE06, r²SCAN+rVV10 and rev-vdW-DF2 agree on the sign of the formation energy from the elements, and span 0.24 eV, or 8% of the largest. HSE06, screened hybrid, r²SCAN+rVV10 and rev-vdW-DF2 agree on its charge at mid-gap. From the vacuum, the 2 functionals' (+1/0) levels span 0.47 eV, or 8% of HSE06's gap. From the vacuum, the 4 functionals' (0/-1) levels span 0.16 eV, or 3% of HSE06's gap.", "states": [{"charge": 1, "method": "HSE06", "net_spin_μB": 1, "structure": "One Lu lies 1.51 Å along the normal from a site of B, with 3 N at 2.04 and 2.06 (×2) Å and 6 B at 3.01 (×3) and 3.03 (×3) Å. The sheet bends by 1.0 Å across the cell.", "largest_moments_μB": ["N 0.16", "N 0.11"], "Bader_charges_e": ["Lu +1.99"], "one_electron_levels_in_the_gap_eV": {"HSE06": ["3.88: up, empty, 80% on Lu, 14% on N, 6% on B", "5.33: up, empty, 56% on Lu, 27% on N, 17% on B", "5.39: up, empty, 52% on Lu, 28% on N, 20% on B", "0.18: down, empty, 87% on N, 11% on B", "3.88: down, empty, 80% on Lu, 14% on N, 6% on B", "5.37: down, empty, 54% on Lu, 27% on N, 19% on B", "5.40: down, empty, 52% on Lu, 28% on N, 20% on B"]}, "charge_correction_eV": 0.94, "nearest_atoms": ["Lu 0.00 -0.01 -2.39", "N 0.01 1.64 -1.12", "N 1.42 -0.81 -1.13", "N -1.44 -0.83 -1.20", "B -1.26 2.21 -0.75", "B 1.29 -2.19 -0.76", "B 1.26 2.22 -0.75", "B 2.55 -0.02 -0.76", "B -1.31 -2.19 -0.79", "B -2.56 -0.03 -0.79", "N 0.00 -2.88 -0.73", "N 2.51 1.45 -0.72", "N -2.50 1.44 -0.74"]}, {"charge": 0, "method": "HSE06", "net_spin_μB": 0, "structure": "One Lu lies 1.47 Å along the normal from a site of B, with 3 N at 2.04 Å and 6 B at 3.00 Å. The sheet bends by 1.0 Å across the cell.", "Bader_charges_e": ["Lu +1.95"], "one_electron_levels_in_the_gap_eV": {"HSE06": ["0.09 (×2): filled, 88% on N, 11% on B", "3.95: empty, 80% on Lu, 14% on N, 6% on B", "5.46 (×2): empty, 46% on Lu, 31% on N, 23% on B"], "r²SCAN+rVV10 with spin–orbit coupling": ["0.10 (×4): filled", "3.52 (×2): empty", "4.87 (×2): empty", "5.01 (×2): empty"]}, "nearest_atoms": ["Lu 0.00 0.00 -2.40", "N 0.00 1.66 -1.20", "N 1.44 -0.83 -1.21", "N -1.44 -0.83 -1.21", "B -1.25 2.22 -0.82", "B 1.25 2.22 -0.82", "B 1.30 -2.20 -0.82", "B 2.55 -0.03 -0.82", "B -2.55 -0.03 -0.82", "B -1.30 -2.20 -0.82", "N 2.50 1.44 -0.78", "N -2.50 1.44 -0.78", "N 0.00 -2.89 -0.78"]}, {"charge": -1, "method": "HSE06", "net_spin_μB": 1, "structure": "One Lu lies 1.59 Å along the normal from a site of B, with 3 N at 2.11 Å and 6 B at 3.05 Å. The sheet bends by 0.9 Å across the cell.", "largest_moments_μB": ["Lu 0.87"], "Bader_charges_e": ["Lu +1.27"], "one_electron_levels_in_the_gap_eV": {"HSE06": ["0.31: up, filled, 86% on N, 11% on B", "0.80 (×2): up, filled, 80% on N, 16% on B", "4.21: up, filled, 82% on Lu, 12% on N, 6% on B", "0.32: down, filled, 86% on N, 11% on B", "0.80 (×2): down, filled, 80% on N, 16% on B"], "r²SCAN+rVV10 with spin–orbit coupling": ["0.11 (×4): filled", "0.34 (×2): filled", "0.86 (×4): filled", "3.83: filled", "4.81: empty"]}, "charge_correction_eV": 1.01, "nearest_atoms": ["Lu 0.00 0.00 2.45", "N 1.43 -0.83 1.14", "N 0.00 1.65 1.14", "N -1.43 -0.83 1.15", "B 1.30 -2.18 0.75", "B 2.53 -0.03 0.75", "B 1.24 2.21 0.75", "B -1.24 2.21 0.76", "B -1.30 -2.18 0.75", "B -2.53 -0.03 0.76", "N 2.50 1.44 0.70", "N 0.00 -2.89 0.70", "N -2.50 1.44 0.71"]}], "run_times": ["r²SCAN+rVV10 single point in our DFT code (50 atoms): 9 s on 4 vCPUs (AMD EPYC).", "r²SCAN+rVV10 rough relaxations of the search, up to eight in turn, in our DFT code, 14 runs (50 atoms): 73 to 1,645 s each on 4 vCPUs (AMD EPYC 9755).", "relaxations with a learned potential, and not DFT (50 atoms): 6 s on one shared H100.", "r²SCAN+rVV10 single point in our DFT code, 4 runs (162 atoms): 28 to 140 s each on 16 vCPUs (AMD EPYC, AMD EPYC 9755, Intel Xeon 6975P-C).", "r²SCAN+rVV10 relaxation in our DFT code, 5 runs (162 atoms): 185 to 1,417 s each on 16 vCPUs (AMD EPYC 9755, Intel Xeon 6975P-C, Intel Xeon Platinum 8488C).", "HSE06 single point in our DFT code (162 atoms): 16 s on one H200.", "HSE06 relaxation in our DFT code, 6 runs (162 atoms): 22 to 33 s each on one H100.", "HSE06 search for a lower electronic state in our DFT code, 4 runs (162 atoms): 33 to 123 s each on one H100.", "screened hybrid single point in our DFT code (162 atoms): 33 s on one H200.", "screened hybrid single point with a search for a lower electronic state in our DFT code, 3 runs (162 atoms): 47 to 117 s each on one H100.", "rev-vdW-DF2 single point in our DFT code (162 atoms): 27 s on 16 vCPUs (AMD EPYC).", "rev-vdW-DF2 relaxation with a search for a lower electronic state in our DFT code, 3 runs (162 atoms): 172 to 775 s each on 16 vCPUs (AMD EPYC 9755, Intel Xeon 6975P-C).", "r²SCAN+rVV10 search for a lower electronic state in our DFT code, 3 runs (162 atoms): 183 to 3,189 s each on 16 vCPUs (AMD EPYC 9755).", "r²SCAN+rVV10 spin–orbit single point in our DFT code (162 atoms): 14 s on one H200.", "r²SCAN+rVV10 spin–orbit single point with a search for a lower electronic state in our DFT code, 2 runs (162 atoms): 11 to 24 s each on one H100.", "r²SCAN+rVV10 single point in our DFT code (288 atoms): 11 s on one H200.", "r²SCAN+rVV10 relaxation in our DFT code, 2 runs (288 atoms): 31 to 37 s each on one H100."]}